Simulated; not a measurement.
{"formula": "V4OF11", "space_group": "C2", "property": "band gap", "method": {"name": "HSE06, without phonons or spin–orbit coupling", "program": "dft", "known_error": "In our tests on seven magnetic oxides of Ti or V, HSE06's gap was 0.9 to 2.2 eV wider than the measured one."}, "notes": ["Whether the gap is direct is left open, since the calculated cell is nearly 2 copies of a smaller one, whose bands it folds together.", "HSE06 can hold up moments and open a false gap in a compound that is really a metal, as many with one d electron or a mixed valence are.", "The remaining notes are on the crystal's structure and ground state.", "r²SCAN+U can choose the wrong magnetic order, or give one to a crystal that really has none."], "structure": {"cell": {"a": 9.339, "b": 5.078, "c": 8.738, "beta": 107.51}, "sites": [["V", "4c", 0.1166, 0, 0.8837], ["V", "4c", 0.1265, 0.4938, 0.3734], ["O", "2a", 0, 0.0871, 0], ["F", "2b", 0, 0.6085, 0.5], ["F", "4c", 0.004, 0.1825, 0.3085], ["F", "4c", 0.0052, 0.6797, 0.8104], ["F", "4c", 0.2441, 0.3049, 0.9399], ["F", "4c", 0.245, 0.8893, 0.754], ["F", "4c", 0.2483, 0.8051, 0.4398]], "relaxed_in": "r²SCAN+U (U = 1 eV on V)", "starting_structure": "a calculated one from the Alexandria database"}, "values": {"band_gap_eV": 2.03, "gap_type": null, "least_direct_gap_eV": null, "sizes_of_the_largest_moments_within_atomic_spheres_μB": {"V": 1.55, "O": 0.27}}, "ground_state": {"method": "r²SCAN+U", "program": "dft", "energy_above_hull_meV_per_atom": 4, "band_gap_eV": 0.77, "magnetic_order": "ferromagnetic"}, "run_times": {"this_property": ["HSE06 single point with band energies (16 atoms, 32 k-points, bands at 2 k-points, spin-polarised): 80 s on 16 vCPUs (Intel Xeon)."]}}